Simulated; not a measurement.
{"formula": "MgMnPt4Ga2", "space_group": "C2/m", "property": "orbital make-up of the electronic states", "method": {"name": "r²SCAN, with Löwdin's projections of the states", "program": "our DFT code", "known_error": "In our tests on 61 crystals, our DFT code and VASP agreed within 0.05 eV on a centre and 1 point on a share nine times in ten, but another choice of orbitals often changes a share by 10 to 60% of itself, and typically moves a centre by 0.1 eV, or by 0.3 for an early metal's d and 0.7 for a metal's p."}, "notes": ["Our DFT code projects the states on free atoms' orbitals, made orthogonal by Löwdin's method, and our own script averages over energy, so counts and shares are approximate.", "A shell's centre is the mean energy of the middle 80% of its filled states, over all its element's atoms, and its marks are the means around their 10% and 90% points. Its count includes its share of the bonds, so a formally empty shell has one too.", "Energies are from the Fermi level, and states are counted down to −12 eV, or −17 for Ga 4s and Ga 4p. A shell may have gaps between its marks, so its centre is a mean and needn't be a level. Weight in a distant band can pull a mark far out, and the centre too.", "Densities of states are of both spins, and are converged to about 5%, except beside narrow peaks and in dips. Those at the Fermi level are averaged over about 0.1 eV, so beside a steep edge they take in its tail.", "The rest of the states lies in shells that aren't named, such as most elements' outer s, or in no orbital, as between the atoms. Most metals' empty p shells aren't projected on, so their neighbours' counts and shares take in part of that weight.", "These states are calculated without spin–orbit coupling, which would split Pt 5d.", "The remaining notes are on the crystal's structure and ground state.", "r²SCAN can give a metal moments that are too large, or that the real one lacks, and can choose the wrong order."], "values": {"filled_shells": {"Mn 3d": {"electrons_per_atom": 5.5, "centre_eV": -3.28, "lower_mark_eV": -5.4, "upper_mark_eV": -1.4}, "Pt 5d": {"electrons_per_atom": 9.1, "centre_eV": -3.77, "lower_mark_eV": -5.8, "upper_mark_eV": -1.8}, "Ga 4s": {"electrons_per_atom": 1.3, "centre_eV": -7.72, "lower_mark_eV": -9.9, "upper_mark_eV": -2.1}, "Ga 4p": {"electrons_per_atom": 2.5, "centre_eV": -4.53, "lower_mark_eV": -7.3, "upper_mark_eV": -0.9}}, "states_at_the_fermi_level_per_eV_per_atom": 0.29, "mean_states_per_eV_per_atom_in_ranges_from_the_fermi_level": {"−1.5 to 0 eV": 0.38, "−0.3 to 0 eV": 0.29, "0 to 0.3 eV": 0.3, "0 to 1.5 eV": 0.36}, "shares_at_the_fermi_level_percent": {"Pt 5d": 36, "Ga 4p": 26, "Mn 3d": 13, "Ga 4s": 6, "the rest": 19}, "states_at_the_fermi_level_per_eV_per_atom_of_its_element": {"Mn 3d": 0.29, "Pt 5d": 0.21, "Ga 4s": 0.074, "Ga 4p": 0.3}}, "structure": {"cell": {"a": 7.315, "b": 4.567, "c": 7.314, "beta": 102.64}, "sites": [["Mg", "2a", 0, 0, 0], ["Mn", "2d", 0, 0.5, 0.5], ["Pt", "4i", 0.1264, 0, 0.378], ["Pt", "4i", 0.3761, 0, 0.1281], ["Ga", "4i", 0.2524, 0, 0.751]], "relaxed_in": "r²SCAN", "starting_structure": "a calculated one from the Alexandria database"}, "ground_state": {"method": "r²SCAN", "program": "our DFT code", "energy_above_hull_meV_per_atom": 58, "magnetic_order": "ferromagnetic"}, "notes_on_the_results": {"notes": ["Within 1.5 eV of the Fermi level the density of states, per eV and atom and averaged over about 0.1 eV, is highest (0.53) at the lower end of that range. Within 1.5 eV of the Fermi level it is lowest (0.29) at −0.20 eV.", "The remaining notes are on the crystal's structure and ground state.", "The crystal's relaxation began in space group R-3m with 8 atoms in the primitive cell, and didn't keep that symmetry."]}, "run_times": {"this_property": ["Our DFT code, r²SCAN single point with density of states (16 atoms, 200 k-points, 1,215-point k-mesh for the density of states, spin-polarised): 4.2 min on 16 vCPUs (Intel Xeon)."]}}